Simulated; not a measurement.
{"formula": "MnRh2Pt8", "space_group": "C2/m", "property": "magnetic ground state among collinear orders", "method": {"name": "r²SCAN", "program": "dft", "known_error": "On metals of V to Ni other than oxides and halides in our tests, it told rightly whether a magnet has a net moment or is an antiferromagnet in 82 of 96, made strong magnets' net moments 14% too large on average, and gave moments to 13 of 22 that have no magnetic order."}, "notes": ["The moments are spins alone, and a site's is that within a sphere whose radius is about 0.4 of its atom's shortest bond.", "A label such as Pt1 counts that element's sites, in the structure's order.", "The values with spin–orbit coupling rest on a further run, with no atom moved and the spins started along c. All the others leave it out.", "r²SCAN can give a metal moments that are too large, or that the real one lacks, and can choose the wrong order."], "caution": "Some of these results are doubtful; see the notes after them.", "values": {"magnetic_order": "antiferromagnetic", "kind_of_order_is_decided_in_this_method": true, "net_moment_μB_per_formula_unit": 0.0, "site_moments_μB": {"Mn": [4.04, -4.04], "Rh": [0.22, -0.22], "Pt1": [0.16, -0.16], "Pt2": [0.05, -0.05], "Pt3": [0.18, -0.18], "Pt4": [0.05, -0.05]}, "with_spin_orbit": {"sizes_of_spin_moments_μB": {"Mn": 4.02, "Rh": 0.01, "Pt": 0.07}}, "without_it_on_the_same_k_points": {"sizes_of_spin_moments_μB": {"Mn": 4.04, "Rh": 0.16, "Pt": {"from": 0.05, "to": 0.16}}}, "list_of_orders": [{"order": "the ground state's order (spins opposed in none of the Mn–Mn pairs at 3.90 Å, all at 6.20 Å and all at 7.32 Å)", "energy_meV_per_magnetic_atom": -9.5}, {"order": "spins opposed in none of the Mn–Mn pairs at 3.90 Å, none at 6.20 Å and half at 7.32 Å", "energy_meV_per_magnetic_atom": -1.2}, {"order": "parallel spins", "energy_meV_per_magnetic_atom": 0}, {"order": "spins opposed in none of the Mn–Mn pairs at 3.90 Å, all at 6.20 Å and half at 7.32 Å", "energy_meV_per_magnetic_atom": 4.6}, {"order": "spins opposed in all of the Mn–Mn pairs at 3.90 Å, none at 6.20 Å and 3/4 at 7.32 Å", "energy_meV_per_magnetic_atom": 14.4}]}, "structure": {"cell": {"a": 14.073, "b": 3.902, "c": 6.195, "beta": 105.46}, "sites": [["Mn", "2a", 0, 0, 0], ["Rh", "4i", 0.2763, 0, 0.3688], ["Pt", "4i", 0.0928, 0, 0.4465], ["Pt", "4i", 0.1815, 0, 0.9147], ["Pt", "4i", 0.364, 0, 0.8167], ["Pt", "4i", 0.4541, 0, 0.2717]], "relaxed_in": "r²SCAN", "starting_structure": "a calculated one from the Alexandria database"}, "ground_state": {"method": "r²SCAN", "program": "dft", "energy_above_hull_meV_per_atom": 24}, "notes_on_the_results": {"notes": ["By their coarse meshes of k-points, the list's energies can be several meV off.", "Spins are parallel out to 3.90 Å, and opposed in all of the Mn–Mn pairs at 6.19 Å and in all at 7.30 Å.", "This is the lowest state found from seven collinear starts. The list's distances and energies, per Mn, are from rougher runs with fewer k-points, on the structure relaxed from parallel spins. With the two compared states relaxed and with the full k-points, this state lies 16.7 meV per Mn below parallel spins. The list leaves out further states, from +14.0 up."]}}